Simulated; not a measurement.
{"formula": "La3C3Cl2", "space_group": "P2_1/c", "property": "Bader charges", "method": {"name": "r²SCAN, with Bader's analysis of the density", "program": "our DFT code", "known_error": "In our tests on over 100 crystals, our DFT code's and VASP's mean charges of an element differed by 0.01 e in the median, and by about 0.3 e at most, in perchlorates, where our DFT code's match a calculation with all the electrons."}, "notes": ["Sites are numbered by element in the order of the structure's list, and are given only where an element's atoms differ by 0.05 e or more.", "A Bader charge is not an oxidation state: in a salt it's usually smaller, and in an alloy it also counts how the atoms share the space.", "Our own script averages the atoms' charges, and gives any maximum of the density on a bond between two like atoms of a non-metal or metalloid to those atoms.", "Electrons between the atoms, as in an electride, count as an atom's unless the density has a maximum there."], "structure": {"cell": {"a": 7.8, "b": 12.947, "c": 6.974, "beta": 104.27}, "sites": [["La", "4e", 0.1183, 0.1785, 0.3657], ["La", "4e", 0.1907, 0.0072, 0.8766], ["La", "4e", 0.2652, 0.6507, 0.8639], ["C", "4e", 0.0051, 0.6324, 0.5278], ["C", "4e", 0.0585, 0.5295, 0.9712], ["C", "4e", 0.1133, 0.7043, 0.4784], ["Cl", "4e", 0.3846, 0.1856, 0.7631], ["Cl", "4e", 0.4494, 0.0574, 0.2622]], "relaxed_in": "r²SCAN", "starting_structure": "a calculated one from the Materials Project"}, "values": {"mean_charges_e": {"La": 1.71, "C": -1.16, "Cl": -0.82}, "charges_of_unlike_sites_e": {"La1": 1.68, "La2": 1.71, "La3": 1.74, "C1": -1.19, "C2": -1.09, "C3": -1.21}, "mean_basin_volumes_Å3": {"La": 22.3, "C": 15.6, "Cl": 28.4}}, "ground_state": {"method": "r²SCAN", "program": "our DFT code", "energy_above_hull_meV_per_atom": 0, "magnetic_order": "none"}, "run_times": {"this_property": ["Our DFT code, r²SCAN single point with Bader charges (32 atoms, 144 k-points): 53 s on 16 vCPUs (AMD EPYC)."]}}